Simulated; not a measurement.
{"formula": "TiI3Br", "space_group": "P2_1/m", "property": "electric field gradients and quadrupole couplings", "method": {"name": "r²SCAN+rVV10", "program": "dft", "known_error": "In our tests on 74 crystals, 83 quadrupole couplings of various elements lay typically 10% from the measured ones, and within 25% four times in five, though small ones can be far off."}, "notes": ["The gradients are for atoms at rest. Vzz is the tensor's principal value of largest size. A coupling is the size of eQVzz/h, for the isotope's tabulated quadrupole moment Q (Stone, IAEA, INDC(NDS)-0833, 2021). A site's number counts its element's sites in the structure's order.", "Spin–orbit coupling is left out, which can move the gradients at and beside I. In our tests it moved some heavy elements' by next to nothing, and Bi's in Bi₂Se₃ by over half.", "The remaining notes are on the crystal's structure and ground state.", "With spin–orbit coupling a gap in r²SCAN+rVV10 is usually too narrow, so it needn't be nearer the real one than the gap without."], "caution": "The crystal's structure or ground state is in some doubt; see the notes after the results.", "values": {"sites": {"Ti": {"Vzz_1e21_V_per_m2": -0.71, "asymmetry": 0.34, "isotope": "49Ti", "quadrupole_coupling_size_MHz": 4.22, "highest_NQR_line_MHz": 0.893}, "I1": {"Vzz_1e21_V_per_m2": 19.6, "asymmetry": 0.02, "isotope": "127I", "quadrupole_coupling_size_MHz": 326, "highest_NQR_line_MHz": 97.7}, "I2": {"Vzz_1e21_V_per_m2": 19.1, "asymmetry": 0.08, "isotope": "127I", "quadrupole_coupling_size_MHz": 318, "highest_NQR_line_MHz": 95.2}, "Br": {"Vzz_1e21_V_per_m2": 11.3, "asymmetry": 0.04, "Vzz_axis": "towards a neighbouring Ti", "isotope": "79Br", "quadrupole_coupling_size_MHz": 84.6, "highest_NQR_line_MHz": 42.3}}}, "structure": {"cell": {"a": 7.204, "b": 8.479, "c": 7.123, "beta": 107.95}, "sites": [["Ti", "2e", 0.1357, 0.25, 0.3744], ["I", "2e", 0.7649, 0.25, 0.2532], ["I", "4f", 0.2571, 0.0062, 0.2412], ["Br", "2e", 0.2458, 0.25, 0.7184]], "relaxed_in": "r²SCAN+rVV10", "starting_structure": "a calculated one from the Alexandria database"}, "ground_state": {"method": "r²SCAN+rVV10", "program": "dft", "energy_above_hull_meV_per_atom": 12, "magnetic_order": "none"}, "notes_on_the_results": {"notes": ["By Löwdin's projections, Br's p orbital along the axis of Vzz holds 1.67 electrons, and the two across it 1.82 each on average. These counts move charge from anions to cations, so they compare only between sites with like neighbours, and to about 0.03 electron. In our tests an imbalance of under 0.2 electron followed the gradient poorly.", "The remaining notes are on the crystal's structure and ground state.", "In our tests on crystals of molecules, so narrow a gap in r²SCAN+rVV10 was typically 25 to 40% narrower than HSE06's."]}, "run_times": {"this_property": ["r²SCAN+rVV10 single point with electric field gradients (10 atoms, 120 k-points): 16 s on 16 vCPUs (Intel Xeon).", "r²SCAN+rVV10 single point (10 atoms, 120 k-points): 27 s on 16 vCPUs (Intel Xeon).", "Together these used 11 vCPU-minutes."]}}